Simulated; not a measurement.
{"formula": "Y2AgAu3", "space_group": "P4mm", "property": "Bader charges", "method": {"name": "r²SCAN, with Bader's analysis of the density", "program": "our DFT code", "known_error": "In our tests on over 100 crystals, our DFT code's and VASP's mean charges of an element differed by 0.01 e in the median, and by about 0.3 e at most, in perchlorates, where our DFT code's match a calculation with all the electrons."}, "notes": ["Sites are numbered by element in the order of the structure's list, and are given only where an element's atoms differ by 0.05 e or more.", "A Bader charge is not an oxidation state: in a salt it's usually smaller, and in an alloy it also counts how the atoms share the space.", "Our own script averages the atoms' charges, and gives any maximum of the density on a bond between two like atoms of a non-metal or metalloid to those atoms.", "Electrons between the atoms, as in an electride, count as an atom's unless the density has a maximum there.", "The values leave out spin–orbit coupling."], "values": {"mean_charges_e": {"Y": 1.78, "Ag": -0.5, "Au": -1.02}, "charges_of_unlike_sites_e": {"Au1": -1.05, "Au2": -0.96, "Au3": -1.04}, "mean_basin_volumes_Å3": {"Y": 14.5, "Ag": 21.7, "Au": 25.1}}, "structure": {"cell": {"a": 3.733, "c": 9.034}, "sites": [["Y", "1a", 0, 0, 0], ["Y", "1b", 0.5, 0.5, 0.4897], ["Ag", "1a", 0, 0, 0.6693], ["Au", "1a", 0, 0, 0.3373], ["Au", "1b", 0.5, 0.5, 0.1591], ["Au", "1b", 0.5, 0.5, 0.8265]], "relaxed_in": "r²SCAN", "starting_structure": "a calculated one from the Open Quantum Materials Database"}, "ground_state": {"method": "r²SCAN", "program": "our DFT code", "energy_above_hull_meV_per_atom": 0, "magnetic_order": "none"}, "run_times": {"this_property": ["Our DFT code, r²SCAN single point with Bader charges (6 atoms, 726 k-points): 24 s on 4 vCPUs (AMD EPYC)."]}}